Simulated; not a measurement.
{"formula": "PbCrF5", "space_group": "C2/c", "property": "refractive index and optical absorption", "method": {"name": "r²SCAN+U by independent particles, moved to HSE06's gap, without excitons, local fields, phonons or spin–orbit coupling", "program": "dft", "known_error": "We have no test on magnets, and in our tests on 54 other crystals with direct gaps over 1.2 eV, it missed the refractive index measured below the gap by 3% on average."}, "notes": ["In a magnet one shift for all transitions is crude, and those within an ion's own shell, which colour many such crystals, are missing. If p, d or f levels of Pb form a band edge, spin–orbit coupling mixes them, which can brighten a weak or forbidden transition, though not one that parity forbids, and can shrink the spread between polarisations.", "The onsets share the error of HSE06's gap. In our tests on 44 magnetic insulators of 3d metals, HSE06 missed the measured gap, mostly an edge of absorption, by 0.7 eV on average, and was usually too wide.", "The remaining notes are on the crystal's structure and ground state.", "In our tests on five chlorides and bromides, the gap in r²SCAN with a U was up to 1.5 eV too narrow. We have tested no fluoride, whose gap may be several eV too narrow.", "r²SCAN+U can choose the wrong magnetic order, or give one to a crystal that really has none."], "caution": "The crystal's structure or ground state is in some doubt; see the notes after the results.", "structure": {"cell": {"a": 8.626, "b": 6.837, "c": 7.674, "beta": 108.59}, "sites": [["Pb", "4e", 0, 0.4674, 0.25], ["Cr", "4a", 0, 0, 0], ["F", "4e", 0, 0.0589, 0.25], ["F", "8f", -0.0415, 0.2732, 0.9446], ["F", "8f", 0.2259, -0.0503, 0.5756]], "relaxed_in": "r²SCAN+U (U = 1 eV on Cr)", "starting_structure": "a calculated one from the Alexandria database"}, "values": {"refractive_index_at_long_wavelengths": 1.63, "electronic_permittivity": 2.67, "refractive_index_at_589_nm": 1.65, "refractive_index_at_589_nm_by_polarisation": {"at 18° from c": 1.63, "along b": 1.65, "at 36° from a": 1.68}, "birefringence_at_long_wavelengths": 0.048, "birefringence_at_589_nm": 0.051, "abbe_number": 46, "onset_of_direct_absorption_at_1_per_μm_eV": 5.46, "onset_above_band_gap_eV": 0.55, "onset_of_direct_absorption_at_10_per_μm_eV": 6.58, "direct_absorption_at_589_nm_per_μm": 0, "efficiency_of_an_ideal_solar_cell_0.5_μm_thick_by_direct_absorption_percent": 0.0}, "ground_state": {"method": "r²SCAN+U", "program": "dft", "energy_above_hull_meV_per_atom": 40, "magnetic_order": "antiferromagnetic"}, "notes_on_the_results": {"notes": ["Every transition is moved up by 1.68 eV, which makes the least direct gap 4.95 eV, as in HSE06. The band gap in HSE06 is 4.90 eV, and without phonons nothing is absorbed between the two.", "The transition across r²SCAN+U's least direct gap is forbidden or nearly so: its Kane energy 2|p|²/m is under 0.01 eV. The first transition at that point whose mean Kane energy is 1 eV or more lies 2.38 eV higher.", "Direct absorption that is under 1 per μm, but can still matter in a thick piece, begins at the least direct gap of 4.95 eV.", "Some polarisation reaches 1 per μm at 5.37 eV, and at 5.54 eV all of them do, a spread of 0.17 eV. The first polarisation lies at 32° from b and the last at 6° from a, 56° apart.", "Up to 12 eV, the mean ε₂, smoothed by 0.1 eV, has a peak of 4.2 at 10.1 eV.", "The remaining notes are on the crystal's structure and ground state.", "The crystal's relaxation moved far from the starting structure."]}, "run_times": {"this_property": ["HSE06 single point with band energies (28 atoms, 18 k-points, bands at 7 k-points, spin-polarised): 2.8 min on 16 vCPUs (Intel Xeon).", "r²SCAN+U single point with independent-particle optics (28 atoms, 120 k-points, 235 bands, k·p interpolation between the k-points, spin-polarised): 5.8 min on 16 vCPUs (Intel Xeon).", "r²SCAN+U single point with independent-particle optics (28 atoms, 120 k-points, 1 k-point for the optics, 66 empty bands, spin-polarised): 3.4 min on 16 vCPUs (Intel Xeon).", "Together these used 3.2 vCPU-hours."]}}